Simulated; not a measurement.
{"material": "amorphous AlN", "defect": "Si in place of Al", "method": "These results are calculated by density functional theory, in the hybrid HSE06 unless a key names another functional. The film is modelled by 6 periodic cells, with no surface, which were chosen from 12 for a low energy and a wide gap. First the learned potential PET-MAD-S 1.6 quenched them from the melt at about 100 K/ps, with springs to keep hot anions from pairing. r²SCAN then aged each by keeping whichever of over 100 local disturbances lowered it, and r²SCAN+rVV10 relaxed it to zero stress. Plain r²SCAN then relaxed its atoms once more. Each site is a random Al atom of a cell. The film only relaxes about the defect, and isn't melted or annealed with it, so an impurity that was there during growth may be bonded otherwise. Our plane-wave PAW DFT code relaxed each charge at fixed volume and spin, first in r²SCAN (500 eV) from distorted starts and from the neighbouring charges' structures, and then in HSE06 (450 eV) from the best of those, at the k-point (¼, ¼, ¼), with Γ too for the band edges. Spin–orbit coupling and zero-point motion are left out. Charged cells have Kumagai and Oba's correction, and vertical levels that of Gake et al., both in our own code, with the film's dielectric constants from perturbation theory in r²SCAN, at Γ in one to three of its cells.", "known_error": "In our tests, mostly on vacancies, H and main-group guests in oxides and nitrides, a site's thermodynamic level in HSE06 moved by 0.05 eV in VASP at the same structures (root mean square), by 0.2 in a cell four times as large, and by 0.2 with 60% more starts, which moved a mean of six sites by 0.1. Most hardly moved, and a few by 1 eV or more. Those starts moved HSE06's vertical levels by 0.4 eV, and formation energies in both HSE06 and r²SCAN by 0.2, apart from two sites in Si₃N₄. Where we compared them, HSE06's gaps of such cells lay from about 1.5 eV under measured ones (SiO₂ and AlN) to about 1 over (Nb₂O₅), so whether a level near an edge is in a real film's gap isn't settled.", "check_against_measurements": "We found no measured level of an identified defect in an amorphous nitride. In HSE06, eleven vertical levels in amorphous oxides were 0.9 eV from measured absorption, photoemission and detrapping energies (root mean square), which misses our bar of 0.6, though an absorption also has the attraction that these leave out. The error in a change was 1.2 eV, against 2.1 for predicting none. HSE06's thermodynamic levels in two silicate glasses failed against redox potentials in melts: under 80% of pairs were in order, and changes were worse than predicting none. A melt compensates each charge and these cells don't, and the errors follow the defect's charge, by about 1 eV for each unit.", "definitions": "A level is the Fermi level at which two relaxed charges are equal in energy, whatever barrier lies between them. A vertical level keeps the atoms of its first charge, and has no attraction between electron and hole. Each method's edges are its own highest filled and lowest empty levels of the same cell with nothing added. They can be tail states, and they and the film's own traps can lie on the miscoordinated atoms that a fast quench leaves. U is the level at which a charge gains an electron less that at which it loses one. It is given only at sites where every carrier is on or beside the defect, and the spin on the Si changes in both steps with no bond between anions made or broken, so its mean needn't be the difference of the mean levels. A carrier counts as spread if under about half of it lies in a sphere of 15 atoms' volume. So small a cell can't hold a shallow, hydrogen-like state. A state with no unpaired electron is spin-restricted. Each method has its own state of each charge, which is the lowest that it found, except that one with a spread carrier has to be 0.7 eV lower to count, and one with a carrier trapped elsewhere 0.5 eV. Charges that weren't tried can be lower, as the film itself can trap further carriers. A bond is any contact within 0.45 Å of the covalent radii's sum that no third atom bridges at over 80°. Formation energies have the Fermi level at the method's own valence edge, and exchange atoms with Si and fcc Al. They leave out what the glass itself gained, where undoing the defect shows a gain. If the Si held all the change, its formal valence would be the charge plus 3. An atom's spin or share is that in its Voronoi cell.", "charges_tried": ["+1", "0", "−1"], "site": "6 of 6", "place_angstrom": [7.94, 7.96, 10.66], "bonds_of_the_Al_that_was_there_in_r2scan": "N at 1.84, N at 1.84, N at 1.96, N at 2.00 Å", "the_host_cells_atoms_by_number_of_bonds_in_r2scan": {"Al": {"4": 51, "5": 3}, "N": {"3": 1, "4": 49, "5": 4}}, "structure_before_relaxing_made_from_the_r2scan_host": {"lattice_angstrom": [[10.345, -0.01, -0.03], [-0.01, 10.449, 0.136], [-0.03, 0.136, 10.866]], "positions_angstrom": {"Al1": [2.64, 5.75, 8.43], "Al2": [3.62, 6.28, 2.15], "Al3": [2.04, 7.48, 6.22], "Al4": [5.3, 8.12, 1.53], "Al5": [5.84, 3.14, 5.08], "Al6": [6.92, 2.48, 2.46], "Al7": [7.65, 4.36, 9.12], "Al8": [6.53, 1.86, 7.75], "Al9": [9.34, 6.82, 5.36], "Al10": [10.36, 9.59, 3.05], "Al11": [4.44, 0.67, 1.73], "Al12": [5.62, 0.11, 3.79], "Al13": [2.45, 4.37, 10.92], "Al14": [2.85, 9.92, 7.93], "Al15": [1.67, 7.42, 3.79], "Al16": [7.8, 7.5, 7.73], "Al17": [8.33, 1.03, 4.96], "Al18": [0.64, 2.03, 5.98], "Al19": [1.8, 2.66, 8.92], "Al20": [5.23, 5.73, 10.55], "Al21": [6.14, 2.59, 10.86], "Al22": [9.36, 6.73, 2.47], "Al23": [0.4, 8.05, 8.86], "Al24": [0.54, 1.56, 3.34], "Al25": [3.15, 2.39, 3.88], "Al26": [5.68, 9.65, 6.61], "Al27": [4.69, 4.04, 8.49], "Al28": [10.06, 10.11, 10.99], "Al29": [8.53, 9.84, 7.49], "Al30": [0.27, 9.4, 5.95], "Al31": [2.78, 9.32, 10.89], "Al32": [9.11, 4.09, 4.35], "Al33": [3.48, 5.15, 5.01], "Al34": [10.17, 5.59, 10.41], "Al35": [7.68, 0.61, 10.3], "Al36": [5.56, 6.44, 7.21], "Al37": [9.65, 2.34, 0.02], "Al38": [3.6, 1.76, 6.74], "Al39": [4.8, 7.65, 4.52], "Al40": [7.97, 4.5, 6.61], "Al41": [4.19, 0.7, 9.64], "Al42": [6.62, 5.7, 3.8], "Al43": [1.18, 4.6, 2.5], "Al44": [5.08, 8.02, 9.23], "Al45": [2.92, 10.09, 4.82], "Al46": [0.63, 4.9, 7.14], "Al47": [1.4, 7.38, 0.96], "Al48": [4.95, 3.97, 2.18], "Al49": [7.71, 8.61, 4.57], "Al50": [1.81, 1.55, 1.06], "Al51": [8.36, 4.76, 1.29], "Al52": [7.67, 10.29, 2.05], "Al53": [9.46, 1.95, 8.0], "N54": [5.98, 4.13, 9.87], "N55": [0.46, 7.91, 2.46], "N56": [3.27, 7.87, 1.24], "N57": [9.7, 2.33, 4.52], "N58": [6.03, 7.5, 10.78], "N59": [3.22, 0.49, 0.4], "N60": [3.07, 8.22, 4.76], "N61": [5.84, 9.87, 2.08], "N62": [0.7, 6.13, 8.79], "N63": [7.28, 4.28, 4.94], "N64": [0.55, 7.65, 5.19], "N65": [1.05, 10.38, 4.45], "N66": [7.84, 1.72, 0.98], "N67": [8.13, 6.94, 3.87], "N68": [2.37, 2.3, 5.52], "N69": [3.87, 0.68, 3.49], "N70": [0.99, 8.83, 10.5], "N71": [4.44, 6.21, 8.76], "N72": [2.98, 4.07, 9.14], "N73": [9.6, 5.1, 5.93], "N74": [1.31, 5.5, 0.75], "N75": [8.6, 8.37, 6.25], "N76": [0.31, 0.53, 1.61], "N77": [4.03, 4.94, 0.94], "N78": [1.45, 8.81, 7.45], "N79": [6.04, 1.22, 9.56], "N80": [8.82, 8.44, 8.93], "N81": [5.07, 6.1, 5.5], "N82": [7.96, 3.04, 7.82], "N83": [8.89, 6.48, 0.65], "N84": [5.23, 2.29, 1.53], "N85": [1.81, 2.74, 2.59], "N86": [3.94, 10.38, 6.47], "N87": [1.17, 2.86, 10.68], "N88": [6.04, 8.19, 7.69], "N89": [8.58, 10.01, 3.69], "N90": [6.69, 1.64, 4.13], "N91": [2.9, 1.29, 8.42], "N92": [3.86, 9.33, 9.39], "N93": [2.34, 5.64, 6.58], "N94": [5.27, 6.83, 2.89], "N95": [7.3, 5.74, 7.82], "N96": [5.13, 2.9, 6.97], "N97": [8.31, 9.46, 0.56], "N98": [9.69, 4.82, 2.73], "N99": [4.41, 3.75, 4.01], "N100": [9.81, 0.56, 6.61], "N101": [7.1, 0.41, 6.77], "N102": [9.38, 1.06, 9.64], "N103": [6.82, 4.38, 2.23], "N104": [5.96, 9.05, 4.88], "N105": [8.92, 4.17, 10.49], "N106": [0.53, 3.06, 7.61], "N107": [2.39, 5.72, 3.46], "Si108": [7.94, 7.96, 10.66]}}, "gap_in_hse06_ev": 3.47, "gap_in_r2scan_ev": 2.75, "levels": [{"charges": "+1/0", "above_valence_edge_in_hse06_ev": 2.79, "below_conduction_edge_in_hse06_ev": 0.68, "above_valence_edge_in_r2scan_ev": 2.17, "notes_on_hse06": ["Here a carrier lies mainly on the film's atoms beyond the defect's first neighbours at charge 0, in a trap that the film has anyway or that the defect made."]}, {"charges": "0/−1", "above_valence_edge_in_hse06_ev": 2.18, "below_conduction_edge_in_hse06_ev": 1.29, "above_valence_edge_in_r2scan_ev": 1.71, "notes_on_hse06": ["Here a carrier lies mainly on the film's atoms beyond the defect's first neighbours at charge 0 and −1, in a trap that the film has anyway or that the defect made."]}, {"charges": "+1/−1", "above_valence_edge_in_hse06_ev": 2.48, "below_conduction_edge_in_hse06_ev": 0.98, "above_valence_edge_in_r2scan_ev": 1.94, "notes_on_hse06": ["Here a carrier lies mainly on the film's atoms beyond the defect's first neighbours at charge −1, in a trap that the film has anyway or that the defect made."]}], "states_in_hse06": [{"charge": "+1", "unpaired_electrons": 0, "lowest_of_the_charges_tried_at_fermi_levels": "below 2.48 eV", "formation_energy_in_r2scan_ev": -0.53, "correction_included_in_hse06_ev": 0.2, "bonds_of_the_added_Si": "N at 1.73, N at 1.74, N at 1.84, N at 1.84 Å", "unpaired_electrons_tried_in_either_method": [0], "starts": {"HSE06": 1, "r²SCAN": 7}, "largest_force_ev_per_angstrom": 0.017, "relaxed_positions_of_atoms_that_moved_over_0.15_angstrom": {"N80": [8.74, 8.33, 9.05]}}, {"charge": "0", "unpaired_electrons": 1, "carriers": "some trapped elsewhere in the film", "formation_energy_in_r2scan_ev": 1.63, "bonds_of_the_added_Si": "N at 1.71, N at 1.75, N at 1.76, N at 1.86 Å", "shortest_new_or_shortened_unbridged_contacts_between_the_films_cations": ["Al29–Al35 at 2.81 Å"], "atoms_with_most_spin": [{"atom": "Al35", "spin": 0.27, "from_the_added_atom_angstrom": 3.0, "bonds": "N at 1.90, N at 1.92, N at 1.93, Al at 2.81 Å"}, {"atom": "Al29", "spin": 0.27, "from_the_added_atom_angstrom": 4.0, "bonds": "N at 1.82, N at 1.85, N at 1.90, Al at 2.81 Å"}, {"atom": "N101", "spin": 0.1, "from_the_added_atom_angstrom": 5.2, "bonds": "Al at 1.82, Al at 1.85, Al at 1.90, Al at 2.14 Å"}], "other_minima": [{"uncorrected_energy_over_this_in_hse06_ev": 0.54, "unpaired_electrons": 1, "carriers": "on or beside the defect"}], "unpaired_electrons_tried_in_either_method": [1], "starts": {"HSE06": 3, "r²SCAN": 13}, "largest_force_ev_per_angstrom": 0.008, "relaxed_positions_of_atoms_that_moved_over_0.15_angstrom": {"Al21": [6.25, 2.5, 10.83], "Al29": [8.36, 10.0, 7.36], "Al35": [7.73, 0.32, 9.85], "N80": [8.85, 7.93, 9.2], "N83": [8.81, 6.53, 0.79], "N101": [7.0, 0.53, 6.51]}}, {"charge": "−1", "unpaired_electrons": 0, "carriers": "some trapped elsewhere in the film", "lowest_of_the_charges_tried_at_fermi_levels": "above 2.48 eV", "formation_energy_in_r2scan_ev": 3.34, "correction_included_in_hse06_ev": 0.21, "bonds_of_the_added_Si": "N at 1.67, N at 1.76, N at 1.78, N at 1.85 Å", "shortest_new_or_shortened_unbridged_contacts_between_the_films_cations": ["Al29–Al35 at 2.52 Å"], "trapped_pairs": [{"what": "a pair of electrons", "mainly_on": [{"atom": "Al35", "share": 0.23, "from_the_added_atom_angstrom": 3.0, "bonds": "N at 1.93, N at 1.95, N at 2.00, Al at 2.52 Å"}, {"atom": "Al29", "share": 0.23, "from_the_added_atom_angstrom": 4.1, "bonds": "N at 1.84, N at 1.87, N at 1.91, Al at 2.52 Å"}]}], "other_minima": [{"uncorrected_energy_over_this_in_hse06_ev": 0.56, "unpaired_electrons": 0, "carriers": "on or beside the defect"}], "unpaired_electrons_tried_in_either_method": [0, 2], "starts": {"HSE06": 2, "r²SCAN": 20}, "largest_force_ev_per_angstrom": 0.02, "relaxed_positions_of_atoms_that_moved_over_0.15_angstrom": {"Al9": [9.32, 6.82, 5.52], "Al16": [7.84, 7.52, 7.93], "Al17": [8.24, 1.07, 4.85], "Al21": [6.31, 2.46, 10.81], "Al22": [9.34, 6.72, 2.69], "Al23": [0.49, 7.94, 8.92], "Al29": [8.33, 10.04, 7.38], "Al34": [10.02, 5.81, 10.3], "Al35": [7.78, 0.15, 9.64], "Al52": [7.69, 10.38, 1.87], "N62": [0.88, 6.08, 8.76], "N66": [7.94, 1.81, 1.05], "N67": [8.11, 6.92, 4.07], "N75": [8.66, 8.42, 6.42], "N80": [8.97, 7.45, 9.41], "N83": [8.67, 6.57, 1.01], "N97": [8.31, 9.36, 0.4], "N101": [7.0, 0.56, 6.43], "N105": [8.88, 4.32, 10.52], "Si108": [7.97, 7.82, 10.83]}}]}